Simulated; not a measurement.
{"formula": "InSe", "space_group": "I4/mcm", "property": "effective masses", "method": {"name": "r²SCAN+rVV10 without spin–orbit coupling or phonons, as the bare bands' conductivity masses, averaged over each edge's carriers at 300 K", "program": "The DFT code and BoltzTraP2 26.3.1", "known_error": "Our tests don't cover masses that fail their checks, or that are from a gap under 0.1 eV."}, "caution": "Some of these results are doubtful; see the notes after them.", "structure": {"cell": {"a": 8.034, "c": 6.779}, "sites": [["In", "4a", 0, 0, 0.25], ["In", "4b", 0, 0.5, 0.25], ["Se", "8h", 0.1754, 0.6754, 0]], "relaxed_in": "r²SCAN+rVV10", "starting_structure": "a calculated one from the Alexandria database"}, "values": {"electron_mass_mₑ": null, "hole_mass_mₑ": null}, "ground_state": {"method": "r²SCAN+rVV10", "program": "dft", "energy_above_hull_meV_per_atom": 98, "magnetic_order": "none"}, "notes_on_the_results": {"notes": ["Carrier masses, by BoltzTraP2 on the DFT code's bands in r²SCAN+rVV10 without spin–orbit coupling, whose gap is 0.07 eV. They are averaged over the carriers in all of a band edge's valleys at 300 K, with one relaxation time. Below, k is in the reciprocal axes of the conventional cell. The figures in these notes are only a guide, and aren't given as values.", "Electrons, whose edge lies at the zone-boundary point k = (1, 0, 0): 0.43 mₑ in the ab plane and 0.40 along c, with a harmonic mean of 0.42. Their density-of-states mass, with all bands and valleys, is 0.41 mₑ. At the edge's own wavevector, the next band lies 2.08 eV higher. Among the states within 0.1 eV of the edge, that vertical distance falls to about 1.71 eV.", "Holes, whose edge lies at the zone-boundary point k = (1, 0, 0): 0.26 mₑ in the ab plane and 2.30 along c, with a harmonic mean of 0.36. Their density-of-states mass, with all bands and valleys, is 0.54 mₑ. At the edge's own wavevector, the next band lies 1.73 eV lower. Among the states within 0.1 eV of the edge, that vertical distance falls to about 1.65 eV.", "With a gap under 0.1 eV the masses are unsure, since a slight error in the levels could close it, or change a light mass greatly.", "The remaining notes are on the crystal's structure and ground state.", "The crystal lies 98 meV per atom above another structure of this formula, one from the Materials Project in space group R3m.", "In r²SCAN+rVV10, a gap as narrow as this crystal's is often half the real one, or less."]}, "run_times": {"this_property": ["r²SCAN+rVV10 single point with band energies (8 atoms, 192 k-points, bands at 36 k-points): 20 s on 4 vCPUs (Intel Xeon).", "r²SCAN+rVV10 single point with band energies, 5 runs (8 atoms, 192 k-points): from 10 s (bands at 86 k-points) to 29 s (bands at 320 k-points) on 16 vCPUs (Intel Xeon), summing to 96 s.", "BoltzTraP2, band interpolation and Boltzmann transport (8 atoms, 2 bands, 305 irreducible k-points): 6 s on 4 vCPUs (AMD EPYC).", "Together these used 27 vCPU-minutes."]}}